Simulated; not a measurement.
{"formula": "Y8Ge3AsTe3", "space_group": "R-3m", "property": "electric field gradients and quadrupole couplings", "method": {"name": "r²SCAN+rVV10", "program": "dft", "known_error": "In our tests on 74 crystals, 83 quadrupole couplings of various elements lay typically 10% from the measured ones, and within 25% four times in five, though small ones can be far off."}, "notes": ["The gradients are for atoms at rest. Vzz is the tensor's principal value of largest size. A coupling is the size of eQVzz/h, for the isotope's tabulated quadrupole moment Q (Stone, IAEA, INDC(NDS)-0833, 2021). A site's number counts its element's sites in the structure's order.", "Spin–orbit coupling is left out, which can move the gradients at and beside Te. In our tests it moved some heavy elements' by next to nothing, and Bi's in Bi₂Se₃ by over half."], "caution": "Some of these results are doubtful; see the notes after them.", "values": {"sites": {"Y1": {"Vzz_1e21_V_per_m2": 0.59, "asymmetry": 0.0}, "Y2": {"Vzz_1e21_V_per_m2": 4.4, "asymmetry": 0.13}, "Ge": {"Vzz_1e21_V_per_m2": 1.63, "asymmetry": 0.08, "isotope": "73Ge", "quadrupole_coupling_size_MHz": 7.74, "highest_NQR_line_MHz": 1.29}, "As": {"Vzz_1e21_V_per_m2": 1.06, "asymmetry": 0.0, "Vzz_axis": "along c", "isotope": "75As", "quadrupole_coupling_size_MHz": 7.95, "highest_NQR_line_MHz": 3.97}, "Te": {"Vzz_1e21_V_per_m2": -3.11, "asymmetry": 0.95}}}, "structure": {"cell": {"a": 8.39, "c": 20.894}, "sites": [["Y", "6c", 0, 0, 0.2401], ["Y", "18h", 0.1636, 0.8364, 0.0923], ["Ge", "9d", 0.5, 0, 0.5], ["As", "3b", 0, 0, 0.5], ["Te", "9e", 0.5, 0, 0]], "relaxed_in": "r²SCAN+rVV10", "starting_structure": "a calculated one from the Alexandria database"}, "ground_state": {"method": "r²SCAN+rVV10", "program": "dft", "energy_above_hull_meV_per_atom": 80, "magnetic_order": "none"}, "notes_on_the_results": {"notes": ["By Löwdin's projections, As's p orbital along the axis of Vzz holds 1.38 electrons, and the two across it 1.36 each on average. These counts move charge from anions to cations, so they compare only between sites with like neighbours, and to about 0.03 electron. In our tests an imbalance of under 0.2 electron followed the gradient poorly.", "At Y1, Y2, Ge and Te, a coarser mesh of k-points may change the gradient by up to a quarter, or by 0.04 × 10²¹ V/m² where it is small.", "Where the asymmetry is near 1, Vzz's sign and axis say little."]}, "run_times": {"this_property": ["r²SCAN+rVV10 single point with electric field gradients, 2 runs (15 atoms): 19 s (6×6×6 k-mesh) and 24 s (448 k-points) on 16 vCPUs (Intel Xeon).", "r²SCAN+rVV10 single point (15 atoms, 6×6×6 k-mesh): 24 s on 16 vCPUs (Intel Xeon).", "Together these used 18 vCPU-minutes."]}}